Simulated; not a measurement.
{"formula": "Cs2RbCa2F7", "space_group": "I4/mmm", "property": "electric field gradients and quadrupole couplings", "method": {"name": "r²SCAN", "program": "dft", "known_error": "In our tests on 74 crystals, 83 quadrupole couplings of various elements lay typically 10% from the measured ones, and within 25% four times in five, though small ones can be far off."}, "notes": ["The gradients are for atoms at rest. Vzz is the tensor's principal value of largest size. A coupling is the size of eQVzz/h, for the isotope's tabulated quadrupole moment Q (Stone, IAEA, INDC(NDS)-0833, 2021). A site's number counts its element's sites in the structure's order.", "The remaining notes are on the crystal's structure and ground state.", "The gap of a halide in r²SCAN is typically 25 to 35% too narrow, by our tests."], "structure": {"cell": {"a": 4.473, "c": 23.731}, "sites": [["Cs", "4e", 0, 0, 0.1862], ["Rb", "2a", 0, 0, 0], ["Ca", "4e", 0, 0, 0.4061], ["F", "2b", 0, 0, 0.5], ["F", "4e", 0, 0, 0.3114], ["F", "8g", 0, 0.5, 0.092]], "relaxed_in": "r²SCAN", "starting_structure": "a calculated one from the Alexandria database"}, "values": {"sites": {"Cs": {"Vzz_1e21_V_per_m2": -2.45, "asymmetry": 0.0, "isotope": "133Cs", "quadrupole_coupling_size_MHz": 0.204, "highest_NQR_line_MHz": 0.044}, "Rb": {"Vzz_1e21_V_per_m2": 0.36, "asymmetry": 0.0, "Vzz_axis": "along c", "isotope": "87Rb", "quadrupole_coupling_size_MHz": 1.16, "highest_NQR_line_MHz": 0.582}, "Ca": {"Vzz_1e21_V_per_m2": -0.34, "asymmetry": 0.0, "isotope": "43Ca", "quadrupole_coupling_size_MHz": 0.338, "highest_NQR_line_MHz": 0.072}, "F1": {"Vzz_1e21_V_per_m2": 0.49, "asymmetry": 0.0}, "F2": {"Vzz_1e21_V_per_m2": -0.009, "asymmetry": 0.0}, "F3": {"Vzz_1e21_V_per_m2": 0.62, "asymmetry": 0.25}}}, "ground_state": {"method": "r²SCAN", "program": "dft", "energy_above_hull_meV_per_atom": 7, "magnetic_order": "none"}, "run_times": {"this_property": ["r²SCAN single point with electric field gradients (12 atoms, 243 k-points): 15 s on 4 vCPUs (Intel Xeon)."]}}